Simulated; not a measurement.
{"material": "amorphous Ta₆₄Zr₂₂Si₁₄ oxide", "family": "optical oxide films and glasses", "design": {"base": "Ta", "second": "Si", "second_percent": 14, "third": "Zr", "third_percent": 22, "fourth": null, "fourth_percent": 0}, "nominal_atomic_percent": {"O": 69.88, "Si": 4.22, "Ta": 19.28, "Zr": 6.63}, "method": "One cell of this glass, which learned potentials quenched from the melt and DFT then relaxed. One cell's values scatter about the glass's. Springs kept the hot anions from pairing. So fast a quench leaves more disorder than a real glass has, and the composition may really crystallise or unmix. VASP then calculated the cells in r²SCAN+rVV10 at one k-point, without spin. A cell counts as relaxed if no force is over 0.15 eV/Å. A learned potential proposes how the ions follow a strain or a field, and directions in which it slides are pinned. That can leave one cell's modulus a fifth too high. The moduli are Voigt's averages, an upper bound. Neighbours are counted within 1.32 times the cation's usual distance to its three nearest anions, and their means are over the cations. The mean bond length averages each kind of bond's median. The formation energy is from the elements' crystals and molecules, whose runs had their own cutoff and k-meshes, with no correction. The electrons' responses are plain r²SCAN's. The spectrum is of independent electrons on a finer mesh, with the empty bands raised by HSE06's shift. Tauc's line is fitted where α is 30,000 to 200,000 per cm, and no gap is given where it ends well below the cells' lowest transitions. The index is at 633 nm, from ε∞ in a finite field, with that spectrum's dispersion.", "check_against_measurements": {"summary": "Against measurements on dense films and bulk glasses of oxides and oxynitrides, this method's mean error, and its root-mean-square error in a change, were: density 1% low and 5% (45 cases); Young's modulus 18% low and 21% (29 cases); index 1% high and 3% (34 cases); dielectric constant κ 3% low and 37% (76 cases); Tauc gap 13% low and 23% (31 cases, and 1 with no value). Over amorphous materials of all sorts, they were 1% high and 2% for 50 bond lengths, and 1% high and 13% for 53 coordination numbers. No formation energy or thermal conductivity was compared.", "properties": {"density": {"bar": "met", "least_change_taken_as_resolved": "12%"}, "Young's modulus": {"bar": "missed, with an error in a change of 21% (23% among films), against a bar of 11% and 64% for predicting no change", "least_change_taken_as_resolved": "26%"}, "refractive index": {"bar": "missed, with an error in a change of 4.1% among films, against a bar of 3.5% and 19% for predicting no change", "least_change_taken_as_resolved": "7%"}, "dielectric constant κ": {"bar": "missed, with an error in a change of 37% (45% among films), against a bar of 15% and 90% for predicting no change", "least_change_taken_as_resolved": "57%"}, "Tauc gap": {"bar": "missed, with an error in a change of 23%, against a bar of 9% and 39% for predicting no change", "least_change_taken_as_resolved": "26%"}, "mean bond length": {"bar": "missed, with an error in a change of 2.7% among films, against a bar of 2% and 22% for predicting no change", "least_change_taken_as_resolved": "4%"}, "mean coordination number": {"bar": "missed, with an error in a change of 13% (15% among films), against a bar of 10% and 69% for predicting no change", "least_change_taken_as_resolved": "17%"}}}, "atoms_in_the_cell": {"O": 72, "Si": 4, "Ta": 20, "Zr": 7}, "density_g_per_cm3": 6.506, "youngs_modulus_gpa": 97.081, "mean_coordination": 5.516, "mean_bond_length_angstrom": 1.954, "formation_energy_ev_per_atom": -3.145, "bulk_modulus_gpa": 76.432, "shear_modulus_gpa": 37.678, "failures": [], "structure_from_the_learned_potential": {"cubic_cell_side_angstrom": 11.237, "positions_angstrom": {"O": [[7.343, 5.976, 3.834], [5.654, 10.582, 6.853], [4.798, 9.186, 0.418], [9.619, 10.94, 10.59], [8.105, 1.337, 9.13], [10.216, 1.98, 7.481], [4.349, 1.137, 4.676], [8.222, 8.375, 5.635], [10.998, 8.761, 6.433], [9.678, 4.357, 3.816], [1.023, 5.028, 4.064], [7.323, 10.178, 0.966], [4.956, 4.057, 7.384], [3.68, 4.126, 4.33], [0.71, 10.919, 8.562], [8.701, 7.909, 2.288], [8.306, 5.208, 1.451], [6.394, 1.859, 6.789], [3.683, 11.12, 8.504], [1.752, 5.561, 8.984], [6.078, 8.14, 2.651], [8.917, 3.487, 10.724], [4.976, 0.528, 1.707], [5.026, 8.845, 8.65], [9.423, 6.447, 10.493], [10.959, 5.946, 6.961], [5.509, 8.19, 5.853], [2.296, 9.977, 10.504], [2.625, 4.973, 1.56], [6.327, 3.289, 10.057], [7.825, 9.202, 9.619], [6.899, 5.922, 8.953], [11.23, 0.857, 4.993], [10.338, 6.877, 4.422], [0.327, 5.535, 11.02], [0.426, 3.6, 6.244], [1.868, 2.003, 8.533], [6.052, 11.127, 9.522], [4.024, 4.352, 10.311], [2.895, 5.847, 6.362], [2.584, 8.477, 5.637], [8.642, 5.405, 6.25], [2.709, 2.712, 6.135], [11.134, 0.821, 2.341], [2.329, 1.98, 2.316], [1.663, 3.224, 11.104], [1.198, 7.935, 3.02], [3.667, 6.757, 3.506], [4.957, 3.273, 1.785], [1.737, 10.618, 3.606], [8.701, 2.857, 5.743], [10.48, 9.824, 3.56], [3.947, 9.695, 2.991], [10.985, 8.83, 0.86], [0.947, 0.722, 11.057], [5.494, 5.765, 1.714], [8.157, 11.034, 6.334], [2.836, 6.908, 11.081], [10.699, 6.113, 2.1], [0.208, 8.444, 9.161], [6.466, 10.32, 3.923], [10.772, 3.445, 1.464], [3.871, 1.53, 10.685], [6.349, 3.561, 4.593], [10.449, 4.411, 8.884], [2.592, 8.456, 8.168], [1.865, 10.94, 6.372], [4.364, 6.456, 8.702], [7.108, 1.377, 0.306], [7.034, 7.262, 0.134], [8.163, 3.521, 8.131], [9.175, 7.358, 8.116]], "Si": [[0.18, 11.18, 3.683], [7.892, 2.919, 9.628], [5.165, 10.449, 8.374], [10.794, 5.511, 3.598]], "Ta": [[7.992, 4.47, 4.714], [5.738, 9.799, 1.915], [8.194, 1.511, 7.054], [2.461, 0.748, 9.689], [0.843, 2.083, 1.191], [7.168, 6.703, 2.015], [7.914, 7.308, 9.727], [9.861, 4.811, 0.511], [4.073, 4.977, 2.596], [9.975, 4.047, 7.187], [2.111, 4.431, 5.528], [5.379, 2.061, 0.467], [6.769, 9.664, 5.589], [5.283, 4.839, 8.987], [7.758, 10.947, 10.507], [10.512, 8.228, 2.527], [1.247, 9.52, 7.346], [9.694, 7.386, 6.277], [2.241, 5.06, 10.73], [2.786, 8.37, 3.782]], "Zr": [[0.865, 1.521, 6.732], [3.418, 0.51, 3.163], [11.145, 6.384, 9.073], [4.011, 7.53, 6.998], [0.136, 9.967, 10.484], [4.908, 2.725, 5.727], [3.592, 8.446, 10.212]]}}, "structure_relaxed_by_dft": {"cubic_cell_side_angstrom": 11.212, "positions_angstrom": {"O": [[7.295, 5.958, 3.833], [5.651, 10.571, 6.829], [4.798, 9.192, 0.401], [9.632, 10.968, 10.57], [8.093, 1.338, 9.109], [10.195, 1.982, 7.484], [4.35, 1.107, 4.676], [8.196, 8.353, 5.615], [10.965, 8.735, 6.408], [9.649, 4.331, 3.787], [1.022, 4.999, 4.047], [7.345, 10.154, 0.979], [4.927, 4.054, 7.356], [3.673, 4.107, 4.331], [0.724, 10.902, 8.547], [8.664, 7.885, 2.301], [8.272, 5.201, 1.445], [6.385, 1.846, 6.8], [3.693, 11.079, 8.494], [1.755, 5.558, 8.957], [6.04, 8.126, 2.663], [8.887, 3.48, 10.708], [4.979, 0.53, 1.713], [5.057, 8.81, 8.619], [9.399, 6.456, 10.486], [10.944, 5.919, 6.938], [5.49, 8.186, 5.805], [2.292, 9.943, 10.48], [2.591, 4.947, 1.565], [6.299, 3.267, 10.028], [7.859, 9.202, 9.598], [6.875, 5.899, 8.939], [11.193, 0.867, 4.985], [10.317, 6.852, 4.4], [0.333, 5.537, 10.997], [0.417, 3.587, 6.236], [1.887, 2.01, 8.515], [6.064, 11.097, 9.51], [4.02, 4.321, 10.314], [2.9, 5.837, 6.348], [2.567, 8.461, 5.637], [8.626, 5.398, 6.214], [2.694, 2.681, 6.115], [11.085, 0.809, 2.323], [2.307, 2.005, 2.344], [1.654, 3.208, 11.069], [1.192, 7.92, 3.004], [3.645, 6.742, 3.501], [4.942, 3.271, 1.793], [1.723, 10.589, 3.588], [8.688, 2.855, 5.736], [10.435, 9.801, 3.572], [3.942, 9.683, 2.98], [10.937, 8.811, 0.85], [0.966, 0.709, 11.048], [5.455, 5.757, 1.691], [8.155, 10.996, 6.316], [2.847, 6.888, 11.078], [10.672, 6.098, 2.076], [0.222, 8.431, 9.119], [6.455, 10.333, 3.886], [10.743, 3.45, 1.47], [3.877, 1.511, 10.676], [6.326, 3.525, 4.572], [10.412, 4.409, 8.889], [2.609, 8.444, 8.157], [1.865, 10.912, 6.354], [4.333, 6.447, 8.705], [7.12, 1.389, 0.32], [7.011, 7.267, 0.134], [8.138, 3.528, 8.11], [9.149, 7.315, 8.091]], "Si": [[0.161, 11.155, 3.678], [7.871, 2.915, 9.605], [5.178, 10.422, 8.356], [10.77, 5.484, 3.572]], "Ta": [[7.966, 4.441, 4.688], [5.737, 9.796, 1.907], [8.194, 1.498, 7.044], [2.465, 0.742, 9.674], [0.83, 2.084, 1.2], [7.127, 6.696, 2.017], [7.887, 7.306, 9.699], [9.833, 4.817, 0.502], [4.047, 4.967, 2.601], [9.949, 4.047, 7.177], [2.101, 4.416, 5.524], [5.381, 2.077, 0.462], [6.758, 9.658, 5.551], [5.256, 4.829, 8.966], [7.769, 10.944, 10.503], [10.477, 8.21, 2.528], [1.247, 9.481, 7.33], [9.664, 7.358, 6.245], [2.243, 5.048, 10.714], [2.774, 8.369, 3.774]], "Zr": [[0.878, 1.509, 6.728], [3.406, 0.516, 3.152], [11.121, 6.37, 9.055], [4.006, 7.514, 6.967], [0.148, 9.951, 10.466], [4.899, 2.689, 5.728], [3.605, 8.415, 10.182]]}}, "run_times": ["melt and quench on the learned potential PET-MAD-S 1.6 (with VASP's single points, to correct its pressure), 6 runs (96 to 103 atoms): 7,499 to 8,879 s each on 4 vCPUs (AMD EPYC).", "r²SCAN+rVV10 relaxation in VASP, 6 runs (96 to 103 atoms): 305 to 754 s each on 16 vCPUs (AMD EPYC, Intel Xeon).", "r²SCAN response to a field in VASP, 4 runs (96 to 103 atoms): 2,306 to 4,121 s each on 16 vCPUs (AMD EPYC).", "r²SCAN+rVV10 force constants in VASP, 4 runs (96 to 103 atoms): 474 to 856 s each on 16 vCPUs (AMD EPYC, Intel Xeon).", "r²SCAN+rVV10 elastic constants in VASP, 6 runs (96 to 103 atoms): 1,081 to 1,555 s each on 16 vCPUs (AMD EPYC).", "HSE06 levels in VASP, 4 runs (96 to 103 atoms): 205 to 384 s each on 16 vCPUs (AMD EPYC, Intel Xeon).", "r²SCAN optical spectrum in VASP, 4 runs (96 to 103 atoms): 572 to 1,172 s each on 16 vCPUs (AMD EPYC, Intel Xeon).", "r²SCAN response to a field in VASP (again, by damped steps, as the Born charges had missed their sum rule) (96 atoms): 2,810 s on 16 vCPUs (AMD EPYC)."]}